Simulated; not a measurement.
{"formula": "La3Te2S", "space_group": "P-3m1", "property": "orbital make-up of the electronic states", "method": {"name": "r²SCAN+rVV10, with Löwdin's projections of the states", "program": "our DFT code", "known_error": "In our tests on 61 crystals, our DFT code and VASP agreed within 0.05 eV on a centre and 1 point on a share nine times in ten, but another choice of orbitals often changes a share by 10 to 60% of itself, and typically moves a centre by 0.1 eV, or by 0.3 for an early metal's d and 0.7 for a metal's p."}, "notes": ["Our DFT code projects the states on free atoms' orbitals, made orthogonal by Löwdin's method, and our own script averages over energy, so counts and shares are approximate.", "A shell's centre is the mean energy of the middle 80% of its filled states, over all its element's atoms, and its marks are the means around their 10% and 90% points. Its count includes its share of the bonds, so a formally empty shell has one too.", "Energies are from the Fermi level, and states are counted down to −12 eV, or −17 for La 5d, Te 5s, Te 5p and S 3p. A shell may have gaps between its marks, so its centre is a mean and needn't be a level. Weight in a distant band can pull a mark far out, and the centre too.", "Densities of states are of both spins, and are converged to about 5%, except beside narrow peaks and in dips. Those at the Fermi level are averaged over about 0.1 eV, so beside a steep edge they take in its tail.", "The rest of the states lies in shells that aren't named, such as most elements' outer s, or in no orbital, as between the atoms. Most metals' empty p shells aren't projected on, so their neighbours' counts and shares take in part of that weight.", "The d shell of La is wide enough to take in part of the neighbours' states, so its weight in the filled states and at the Fermi level can be too high.", "The f shell of La is empty in the free atom, so its count is mixed in from other states, and its weight in the filled states and at the Fermi level depends much on the projection.", "These states are calculated without spin–orbit coupling, which would split Te 5p."], "values": {"filled_shells": {"La 5d": {"electrons_per_atom": 2.2, "centre_eV": null, "lower_mark_eV": null, "upper_mark_eV": -0.3}, "La 4f": {"electrons_per_atom": 0.2, "centre_eV": -2.09, "lower_mark_eV": -4.6, "upper_mark_eV": -0.1}, "Te 5s": {"electrons_per_atom": 1.6, "centre_eV": -12.18, "lower_mark_eV": -12.4, "upper_mark_eV": -12.0}, "Te 5p": {"electrons_per_atom": 4.4, "centre_eV": -3.92, "lower_mark_eV": -4.9, "upper_mark_eV": -3.2}, "S 3p": {"electrons_per_atom": 4.5, "centre_eV": -4.74, "lower_mark_eV": -5.4, "upper_mark_eV": -3.9}}, "states_at_the_fermi_level_per_eV_per_atom": 0.66, "mean_states_per_eV_per_atom_in_ranges_from_the_fermi_level": {"−1.5 to 0 eV": 0.33, "−0.3 to 0 eV": 0.5, "0 to 0.3 eV": 0.73, "0 to 1.5 eV": 1.9}, "shares_at_the_fermi_level_percent": {"La 5d": 71, "La 4f": 17, "Te 5p": 4, "S 3p": 1, "the rest": 7}, "states_at_the_fermi_level_per_eV_per_atom_of_its_element": {"La 5d": 0.93, "La 4f": 0.22, "Te 5s": 0.003, "Te 5p": 0.085, "S 3p": 0.052}}, "structure": {"cell": {"a": 4.377, "c": 11.103}, "sites": [["La", "1a", 0, 0, 0], ["La", "2d", "1/3", "2/3", 0.3611], ["Te", "2d", "1/3", "2/3", 0.821], ["S", "1b", 0, 0, 0.5]], "relaxed_in": "r²SCAN+rVV10", "starting_structure": "a calculated one from the Open Quantum Materials Database"}, "ground_state": {"method": "r²SCAN+rVV10", "program": "our DFT code", "energy_above_hull_meV_per_atom": 22, "magnetic_order": "none"}, "notes_on_the_results": {"notes": ["Part of La 5d lies far down, among the s bands, which pull its lower mark down to −8.6 eV, and can pull its centre too, which comes out at −3.14 eV, so neither is given as a value.", "Within 1.5 eV of the Fermi level the density of states, per eV and atom and averaged over about 0.1 eV, is highest (8.34) at the upper end of that range. Within 1.5 eV of the Fermi level it is lowest (0.090) at the lower end of that range."]}, "run_times": {"this_property": ["Our DFT code, r²SCAN+rVV10 single point with density of states (6 atoms, 324 k-points, 1,734-point k-mesh for the density of states): 14 s on 16 vCPUs (AMD EPYC)."]}}